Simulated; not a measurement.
{"formula": "CaRu2Zn2C", "space_group": "P4/mmm", "property": "Mössbauer parameters", "of": {"nucleus": "99Ru"}, "method": {"name": "r²SCAN", "program": "dft", "known_error": "In our tests its isomer shifts missed 11 measured ones by 0.06 mm/s on average, of a range of 1.9."}, "notes": ["The parameters are for atoms at rest. Velocities are for the γ ray of 89.4 keV. The coupling is eQVzz, for the excited level's tabulated quadrupole moment Q of +231 mb (Stone, IAEA, INDC(NDS)-0833, 2021).", "The isomer shift is against Ru metal, from the density at the nucleus by a straight line that is fitted to the measured shifts of 11 sites. Four of those are complex ions, which we calculated in salts of our own choice. We haven't compared this nucleus's calculated couplings with measured ones."], "values": {"sites": {"Ru": {"isomer_shift_mm_per_s": -0.32, "quadrupole_coupling_mm_per_s": 0.89, "Vzz_1e21_V_per_m2": 11.5, "asymmetry": 0.18, "Vzz_axis": "along c"}}}, "structure": {"cell": {"a": 4.072, "c": 5.519}, "sites": [["Ca", "1a", 0, 0, 0], ["Ru", "2e", 0, 0.5, 0.5], ["Zn", "2h", 0.5, 0.5, 0.221], ["C", "1b", 0, 0, 0.5]], "relaxed_in": "r²SCAN", "starting_structure": "a calculated one from the Alexandria database"}, "ground_state": {"method": "r²SCAN", "program": "dft", "energy_above_hull_meV_per_atom": 0, "magnetic_order": "none"}, "notes_on_the_results": {"notes": ["By Löwdin's projections, Ru's d orbitals hold 7.52 electrons, and dxy + dx²−y² − (dxz + dyz)/2 − dz² is −0.42, with z along the axis of Vzz. These counts move charge from anions to cations, so they compare only between sites with like neighbours, and to about 0.03 electron. A positive imbalance makes Vzz more positive, but uneven p orbitals, which aren't counted, often outweigh it."]}, "run_times": {"this_property": ["r²SCAN single point with electric field gradients (6 atoms, 4,312 k-points): 10 s on 16 vCPUs (AMD EPYC).", "r²SCAN single point with electric field gradients (6 atoms, 1,936 k-points): 20 s on 4 vCPUs (AMD EPYC).", "r²SCAN single point (6 atoms, 972 k-points): 11 s on 4 vCPUs (AMD EPYC).", "Together these used 4.7 vCPU-minutes."]}}